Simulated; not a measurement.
{"formula": "Na2S2O7", "space_group": "P-1", "property": "band gap", "method": {"name": "HSE06, without phonons or spin–orbit coupling, but for the values that name the coupling", "program": "dft"}, "notes": ["Coordinates of k are in the reciprocal axes of the conventional cell."], "structure": {"cell": {"a": 6.751, "b": 6.818, "c": 6.861, "alpha": 83.57, "beta": 62.97, "gamma": 83.66}, "sites": [["Na", "2i", 0.1184, 0.1655, 0.255], ["Na", "2i", 0.2712, 0.3616, 0.6749], ["S", "2i", 0.2336, 0.6596, 0.2501], ["S", "2i", 0.3581, 0.8587, 0.8134], ["O", "2i", 0.0845, 0.8291, 0.35], ["O", "2i", 0.1161, 0.5101, 0.2172], ["O", "2i", 0.2061, 0.74, 0.7912], ["O", "2i", 0.2645, 0.0526, 0.8917], ["O", "2i", 0.3777, 0.5842, 0.3492], ["O", "2i", 0.4159, 0.739, 0.0096], ["O", "2i", 0.4183, 0.1437, 0.3639]], "relaxed_in": "r²SCAN", "starting_structure": "a measured one from the Crystallography Open Database"}, "values": {"band_gap_eV": 7.39, "gap_type": "indirect", "valence_top_at": "zone-boundary point k = (0.5, 0.5, 0)", "conduction_bottom_at": "Γ", "least_direct_gap_eV": 7.5, "least_direct_gap_at": "Γ", "band_gap_with_spin_orbit_eV": 7.39}, "ground_state": {"method": "r²SCAN", "program": "dft", "energy_above_hull_meV_per_atom": 0, "band_gap_eV": 6.15, "magnetic_order": "none"}, "notes_on_the_results": {"notes": ["Spin–orbit coupling doesn't change the gap in r²SCAN on this structure, and so is taken not to change HSE06's."], "on_the_method": {"known_error": "In our tests on 19 crystals other than halides to which it gave over 6 eV, HSE06 missed the measured gap, mostly an edge of absorption, by 0.65 eV on average, and was usually too narrow."}}, "run_times": {"this_property": ["HSE06 single point with band energies (22 atoms, 3×3×3 k-mesh, bands at 7 k-points): 25 s on 16 vCPUs (AMD EPYC).", "r²SCAN+SOC single point with band energies (22 atoms, 36 k-points, with a search for the band edges over many further k-points): 19 s on 16 vCPUs (AMD EPYC).", "Together these used 12 vCPU-minutes.", "Of these, the runs added for a study of the band edges with spin–orbit coupling (methods run: r²SCAN+SOC) used 5.1 vCPU-minutes.", "A calculation may also rest on runs that weren't added for it."]}}